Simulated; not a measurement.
{"title": "Ligand's swap with surface hydrogen, on Si(100)-(2×1), with one H on each dimer atom: Sn(NMe₂)₄ swaps NMe₂ for the hydrogen of Si–H", "sort": "ligand's swap with surface hydrogen", "process": "Steps of this sort occur in area-selective deposition. These molecules and this surface are one of many combinations that were calculated for comparison, and need not be a working process.", "equation": "Si–H* + Sn(NMe₂)₄ → Si–NMe₂* + SnH(NMe₂)₃", "notation": "A star marks what is bound to the surface. NMe₂ is dimethylamido.", "surface": "Si(100)-(2×1), with one H on each dimer atom", "molecules": ["Sn(NMe₂)₄, tetrakis(dimethylamido)tin (TDMASn)"], "series": [{"series": "on several surfaces: Sn(NMe₂)₄ swaps NMe₂ for the hydrogen of X–H", "what_changes": "the surface", "here": "Si(100)-(2×1), with one H on each dimer atom"}, {"series": "on Si(100)-(2×1), with one H on each dimer atom: M(NMe₂)₄ swaps NMe₂ for the hydrogen of Si–H", "what_changes": "the central atom M", "here": "Sn"}], "method": {"slab": "The slab was cut from the bulk crystal, with 7 atomic layers and an H-capped back. The lowest 2 layers and their H are held. The cell has r²SCAN+rVV10's own lattice constants. This is the flat monohydride, whereas a wafer that was last cleaned in HF is rougher and richer in H. For this record DFT relaxed all but the 32 held atoms of the slab's 80 (Si₅₆H₂₄), in a periodic cell of 10.87 by 10.87 Å at 90° (1.18 nm²) that is 30 Å high. Any DFT that went into making the slab beforehand, as for its lattice constants, was done in our DFT code, another plane-wave PAW code.", "dft": "Plane-wave PAW DFT in VASP 6.6.1, with a cutoff of 500 eV, a 2×2 mesh of k-points shifted from Γ by 0.5 and 0.5 of a step, Gaussian smearing of 0.01 eV and a dipole correction. Each gas is one molecule in a box, at the same cutoff. The PAW datasets are VASP's C_GW_new, H_GW, N_GW_new, Si and Sn_d, whose projectors are applied in real space on slabs. Structures were converged on r²SCAN+rVV10's own forces, to 0.03 eV/Å unless a doubt says otherwise, by our optimiser, in which a learned potential only chooses the next point. Each energy is then a single point from a fresh start, with its total moment held at a whole number. Where a closed shell on a slab had orbitals that polarise easily, or a narrow gap, a start with opposed moments was tried too, and a triplet if that won, if the gap was narrow or, in r²SCAN+rVV10, if one atom had filled and empty levels close together. A molecule with a small gap was tried at other total moments. Other methods began from r²SCAN+rVV10's moments, and on a slab kept an open shell's total. The lowest state is given, and that search can miss a lower one. The values in HSE06-D3(BJ), rev-vdW-DF2 and RPBE are such single points on r²SCAN+rVV10's structures, and not those methods' own minima or saddles. RPBE has no dispersion term, so can put a state that dispersion binds, as it does a large adsorbed molecule, far too high. Short launches in RPBE start each run, seed its spins, and print the charges of r²SCAN+rVV10's orbitals, which they then hold still. Their energies and forces, of which VASP can warn, aren't used.", "search": "Paths were searched with the potential PET-MAD (PET-MAD-S 1.6, learned from r²SCAN without spin), with D3(BJ) added. From 2 choices of reacting atoms it relaxed 251 poses with the bonds half made, tried to climb from 9 of them to saddles, and drove the bonds from 20 other starts, and found 7 paths, repeats included. A second learned potential made 136 further searches for saddles and relaxed 200 poses of the adsorbed gas. 6 of the lowest paths were then tried in DFT. A path, or another reaction altogether, may exist."}, "known_errors": ["This sort of step hasn't been checked against measurements. Where 17 of our saddles' energies from the gas were set against experiments, mostly for small molecules on silicon and metals, r²SCAN+rVV10 was off by 0.38 eV on average (70% of their mean size), and too low in 16. On the same structures the error was 0.30 eV (55%) in rev-vdW-DF2, 0.28 eV (51%) in RPBE. These checks, and any counts of repeated searches, are from calculations in our DFT code, another code. On our DFT code's structures for 81 cases, VASP's barriers and energies differed from that code's by a mean 0.016 eV in r²SCAN+rVV10 (1.4% of their mean size), by 0.009 eV or less in HSE06-D3(BJ) and RPBE (under 1%), and by 0.031 eV in rev-vdW-DF2 (3%). In the 38 quickest of 64 cases that were repeated whole, r²SCAN+rVV10's values differed by a median 0.013 eV (1%). But three of those searches ended with another path or site, and had values up to fourfold, or 1.5 eV, apart.", "In 97 random steps of this kind, searched with one potential, a second search with twice the tries found a path more than 0.1 eV lower, or one with no barrier, in 16, where barriers averaged 0.9 eV. Three slower ones hadn't ended, and neither search can find a mechanism that wasn't among its routes.", "In our DFT code, a finer k-mesh moved barriers and reaction energies by under 0.01 eV on average (under 1%), and by 0.17 eV at most.", "Energies are electronic ones, extrapolated to no smearing, with no zero-point, thermal or entropy terms and no spin–orbit coupling. They hold for this slab and coverage, and the slab's size wasn't varied for this case."], "reacting_bonds": {"where_the_product's_search_began": "at a SiH bonded to three Si", "bonds_to_form": ["Si55–N92", "Sn81–H79"], "bonds_to_break": ["Si55–H79"], "bonds_free_to_break_or_stay": ["Sn81–N92"]}, "outcome": "No path for this step was found, so the barrier is unknown. One search ended thus: “The search hadn't ended after 358 DFT calculations.” The product is the lowest that a separate search with the potential found, relaxed by DFT.", "values": [{"quantity": "barrier", "definition": "No path was found.", "eV": null}, {"quantity": "adsorption energy", "definition": "The energy of the adsorbed complex less that of the reactants apart. It's negative where the gas binds, before it reacts. Only places near the reacting sites were searched.", "eV": {"r²SCAN+rVV10": -0.68, "HSE06-D3(BJ)": -0.8, "rev-vdW-DF2": -0.67, "RPBE": 0.6}, "agreement": "The slab's 3 methods with dispersion agree on the sign, and span 0.13 eV, or 19% of r²SCAN+rVV10's value. RPBE, without dispersion, has the opposite sign to r²SCAN+rVV10."}, {"quantity": "reaction energy", "definition": "The energy of the products apart less that of the reactants apart. It's negative where the step releases energy.", "eV": {"r²SCAN+rVV10": -0.57, "HSE06-D3(BJ)": -0.64, "rev-vdW-DF2": -0.61, "RPBE": -0.32}, "agreement": "The slab's 3 methods with dispersion agree on the sign, and span 0.07 eV, or 12% of r²SCAN+rVV10's value. RPBE, without dispersion, has the same sign as r²SCAN+rVV10."}], "notes": ["HSE06-D3(BJ)'s exact exchange is on VASP's coarser grid (PRECFOCK = Fast). "], "states": {"about": "All of these are r²SCAN+rVV10's, unless a key names another method. An atom's number is its place in the cell, and a bonded neighbour is any atom within about 1.3 times the sum of the covalent radii, which at a saddle can be a mere contact. Energies count from the surface before the step, with any arriving gas far away. Stiff vibrations are the harmonic ones above 1300 cm⁻¹, of the atoms around the reacting bonds alone. A slab's gap and edges are those of the whole thin slab at its k-points, surface states and underside included, so they aren't the material's own. Those points omit Γ, so they can overstate even the slab's gap, and serve only to compare states. Where a molecule has no bound empty level, its LUMO is a state of its box. The dipole is the whole cell's, and is positive where its positive end is on top. Bader's charges are left out where their basins were doubtful, and on a slab with covalent bonds between like atoms, where their signs can mislead. Hirshfeld's are on another scale, and are usually several times smaller. ", "in_order": [{"state": "the surface before the step", "is": "a minimum", "lengths_Å": {"Si55–H79": 1.49}, "stiff_vibrations_per_cm": [2152, 2159], "bonded_neighbours_Å": {"Si55": "H79 1.49, Si47 2.35, Si42 2.36, Si54 2.41", "H79": "Si55 1.49"}, "hirshfeld_charges_e": {"Si55": 0.07, "H79": -0.07}, "gap_eV": {"r²SCAN+rVV10": 1.69, "HSE06-D3(BJ)": 2.12}, "band_edges_from_the_vacuum_eV": {"r²SCAN+rVV10": {"highest_filled": -5.26, "lowest_empty": -3.56}, "HSE06-D3(BJ)": {"highest_filled": -5.5, "lowest_empty": -3.38}}, "dipole_e_Å": 0.04}, {"state": "the arriving gas", "is": "a molecule of SnC₈H₂₄N₄", "lengths_Å": {"Sn81–N92": 2.04}, "bonded_neighbours_Å": {"Sn81": "N83 2.04, N110 2.04, N92 2.04, N101 2.04", "N92": "C93 1.45, C91 1.45, Sn81 2.04"}, "hirshfeld_charges_e": {"Sn81": 0.66, "N92": -0.2}, "homo_lumo_gap_eV": {"r²SCAN+rVV10": 3.87, "HSE06-D3(BJ)": 4.81}}, {"state": "the adsorbed complex", "is": "a minimum off the path, the lowest that was found with the gas whole, which may lie at another site", "energy_eV": -0.68, "lengths_Å": {"Sn81–N92": 2.03, "N83–H79": 2.63, "H113–Si43": 3.15}, "bonded_neighbours_Å": {"Si43": "Si36 2.35, Si51 2.36, Si52 2.36, Si39 2.38", "H79": "Si55 1.49", "Sn81": "N83 2.03, N92 2.03, N110 2.03, N101 2.03", "N83": "C82 1.45, C84 1.45, Sn81 2.03", "N92": "C93 1.45, C91 1.45, Sn81 2.03", "H113": "C109 1.11"}, "hirshfeld_charges_e": {"Si43": 0.0, "H79": -0.06, "Sn81": 0.66, "N83": -0.2, "N92": -0.2, "H113": 0.01}, "gap_eV": {"r²SCAN+rVV10": 1.38, "HSE06-D3(BJ)": 2.12}, "dipole_e_Å": 0.15}, {"state": "the surface after the step", "is": "a minimum", "lengths_Å": {"Si55–N92": 1.73}, "bonded_neighbours_Å": {"Si55": "N92 1.73, Si47 2.36, Si42 2.38, Si54 2.41", "N92": "C93 1.45, C91 1.45, Si55 1.73"}, "hirshfeld_charges_e": {"Si55": 0.15, "N92": -0.18}, "gap_eV": {"r²SCAN+rVV10": 1.59, "HSE06-D3(BJ)": 2.05}, "band_edges_from_the_vacuum_eV": {"r²SCAN+rVV10": {"highest_filled": -4.89, "lowest_empty": -3.29}, "HSE06-D3(BJ)": {"highest_filled": -5.18, "lowest_empty": -3.13}}, "dipole_e_Å": 0.23}, {"state": "the leaving gas", "is": "a molecule of SnC₆H₁₉N₃", "lengths_Å": {"Sn81–H79": 1.72}, "stiff_vibrations_per_cm": [1876], "bonded_neighbours_Å": {"H79": "Sn81 1.72", "Sn81": "H79 1.72, N110 2.03, N101 2.03, N83 2.04"}, "hirshfeld_charges_e": {"H79": -0.08, "Sn81": 0.6}, "homo_lumo_gap_eV": {"r²SCAN+rVV10": 4.19, "HSE06-D3(BJ)": 4.78}}]}, "structures": {"about": "Positions in Å of the reacting groups and the atoms that hold them, with the vacuum along +z. The slab is periodic in its plane, so two bonded atoms may be printed a cell apart. The minima and saddles are r²SCAN+rVV10's.", "the surface before the step": "Si42 6.87 9.44 13.72; Si47 9.59 12.15 13.72; Si54 10.36 8.66 14.94; Si55 8.66 10.36 14.94; H79 8.29 10.74 16.33", "the surface after the step": "Si42 6.89 9.45 13.74; Si47 9.59 12.15 13.72; Si54 10.39 8.64 14.93; Si55 8.71 10.36 14.99; C91 8.18 9.85 17.66; N92 8.42 10.84 16.63; C93 7.75 12.09 16.91; H94 8.69 8.91 17.42; H95 7.11 9.62 17.77; H96 8.56 10.21 18.62; H97 8.08 12.50 17.87; H98 7.97 12.84 16.14; H99 6.65 11.98 16.96"}, "run_times": ["search for the step's paths with the learned potential PET-MAD and D3(BJ) (117 atoms): 9,911 s on 16 vCPUs (AMD EPYC).", "first guesses at the step's saddles with the learned potential PET-MAD and D3(BJ) (117 atoms): 527 s on 16 vCPUs (AMD EPYC).", "searches for saddles and their ends with a learned potential, and not DFT, 3 runs (117 atoms): 18 to 860 s each on one shared H100.", "turning groups about their bonds, with no energies: 7 s on 4 vCPUs (AMD EPYC).", "relaxations with a learned potential, and not DFT, 2 runs (88 to 117 atoms): 24 to 58 s each on one shared H100.", "checks of the proposed structures with the learned potential PET-MAD and D3(BJ), 2 runs (117 atoms): 195 to 478 s each on 8 vCPUs (AMD EPYC, Intel Xeon).", "r²SCAN+rVV10 relaxation in VASP, with the learned potential PET-MAD choosing the steps, 9 runs (80 to 117 atoms): 344 to 1,936 s each on 32 vCPUs (AMD EPYC, Intel Xeon).", "r²SCAN+rVV10 single point in VASP, after a rough start in RPBE, 9 runs (80 to 117 atoms): 262 to 703 s each on 32 vCPUs (AMD EPYC, Intel Xeon).", "r²SCAN+rVV10 relaxation of a molecule in VASP, with the learned potential PET-MAD choosing the steps, 4 runs (29 to 37 atoms): 797 to 3,261 s each on 8 vCPUs (AMD EPYC).", "r²SCAN+rVV10 single point of a molecule in VASP, after a rough start in RPBE, 2 runs (29 to 37 atoms): 325 to 3,541 s each on 8 vCPUs (AMD EPYC).", "r²SCAN+rVV10 search for saddles and their ends in VASP, with the learned potential PET-MAD choosing the steps (117 atoms): 86,645 s on 32 vCPUs (Intel Xeon).", "search for the lowest product with the learned potential PET-MAD and D3(BJ) (117 atoms): 560 s on 16 vCPUs (AMD EPYC).", "rev-vdW-DF2 single point of a molecule in VASP, after a rough start in RPBE, 2 runs (29 to 37 atoms): 3,101 to 4,837 s each on 8 vCPUs (AMD EPYC).", "RPBE single point of a molecule in VASP, after a rough start in RPBE, 2 runs (29 to 37 atoms): 1,648 to 1,656 s each on 8 vCPUs (AMD EPYC).", "HSE06-D3(BJ) single point of a molecule in VASP, after a rough start in RPBE, 2 runs (29 to 37 atoms): 197 to 210 s each on 8 vCPUs (AMD EPYC).", "rev-vdW-DF2 single point in VASP, after a rough start in RPBE, 3 runs (80 to 117 atoms): 260 to 333 s each on 16 vCPUs (AMD EPYC, Intel Xeon).", "RPBE single point in VASP, after a rough start in RPBE, 3 runs (80 to 117 atoms): 128 to 246 s each on 16 vCPUs (AMD EPYC, Intel Xeon).", "HSE06-D3(BJ) single point in VASP, after a rough start in RPBE, 3 runs (80 to 117 atoms): 894 to 1,343 s each on 32 vCPUs (AMD EPYC, Intel Xeon).", "r²SCAN+rVV10 force constants by finite differences in VASP, 3 runs (80 to 117 atoms): 3,316 to 21,212 s each on 32 vCPUs (AMD EPYC, Intel Xeon).", "r²SCAN+rVV10 force constants by finite differences in VASP, 2 runs (29 to 37 atoms): 2,602 to 10,683 s each on 8 vCPUs (AMD EPYC)."]}